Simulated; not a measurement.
{"formula": "AgCu2NbSe4", "space_group": "P-42m", "property": "point defect", "of": {"defect": "Gd on Ag's site"}, "method": {"name": "HSE06 supercell at one k-point, with the atoms held where r²SCAN+rVV10 left them after a search in PBEsol, and corrected for its size, with the 4f electrons of Gd held in the core, as many as Gd³⁺ has", "program": "VASP 6.6.1, with our DFT code for the band gap and the permittivities, and pydefect 0.10.1 for the correction", "known_error": "This sort of defect wasn't checked systematically, but donors' levels deeper than 0.1 eV were 0.3 eV from measured ones on average, and anion vacancies' 0.5 eV; any level at which the 4f shell of Gd gains or loses an electron is missing, and so is any charge that needs one."}, "notes": ["Charges from +2 to −2 were calculated, in a supercell of 48 atoms whose images lie 10.0 Å apart. There, at one mean-value k-point, away from Γ, VASP relaxed 22 defect structures with PBEsol, and then, with r²SCAN+rVV10, the best at each charge that the defect held. A relaxation stops, often at its first step in the second functional, once it is predicted to gain under 4 meV more in the first or 8 meV in the second, and that gain is counted. One that runs out of steps may have up to 50 meV left. The size correction (after Kumagai and Oba) uses a static permittivity of 6.4 to 7.2 by axis.", "The 4f electrons of Gd are held in the core, so any band edge, level or trapping that they would bring is left out.", "The remaining notes are on the crystal's structure and ground state.", "r²SCAN+rVV10 puts Cu's and Ag's filled d levels too high, so such a compound's gap is typically 0.6 to 1.1 eV too narrow, and can close."], "caution": "Some of these results are doubtful; see the notes after them.", "structure": {"cell": {"a": 5.649, "c": 6.034}, "sites": [["Ag", "1a", 0, 0, 0], ["Cu", "2f", 0.5, 0, 0.5], ["Nb", "1c", 0, 0, 0.5], ["Se", "4n", 0.2566, 0.2566, 0.274]], "relaxed_in": "r²SCAN+rVV10", "starting_structure": "a calculated one, made by putting other elements into a structure from the Materials Project or the Crystallography Open Database and relaxing it with the learned potential PET-OMat"}, "values": {"host_band_gap_eV": 2.02, "stable_charges": [2, 1, 0, -1], "transition_levels": [{"charges": "+2/+1", "above_valence_band_eV": 0.62, "below_conduction_band_eV": 1.4}, {"charges": "+1/0", "above_valence_band_eV": 1.24, "below_conduction_band_eV": 0.78}, {"charges": "0/-1", "above_valence_band_eV": 1.96, "below_conduction_band_eV": 0.05}]}, "ground_state": {"method": "r²SCAN+rVV10", "program": "our DFT code", "energy_above_hull_meV_per_atom": 0, "magnetic_order": "none"}, "notes_on_the_results": {"notes": ["VASP then ran HSE06 on five of the defect's structures and on the perfect cell, with the atoms held. Those are the states that were stable in r²SCAN or might become so, and the hybrid hasn't tested any other charge. The valence-band top is the perfect cell's highest level, moved by r²SCAN's step from its k-point to the true top, and the gap of 2.0 eV is HSE06's by our DFT code.", "As the Fermi level rises through the gap, the defect's charge goes from +2 to +1, then 0, then −1. (+2/+1) lies 0.62 eV above the valence-band top and 1.40 eV below the conduction-band bottom. (+1/0) lies 1.24 eV above the valence-band top and 0.78 eV below the conduction-band bottom. (0/−1) lies 1.96 eV above the valence-band top and 0.05 eV below the conduction-band bottom.", "Counting from the valence-band top, the study from r²SCAN+rVV10's energies, in the same gap, has (+2/+1) at 0.68 eV; (+1/0) at 1.32 eV; (0/−1) at 1.87 eV.", "At a charge of +2, it has 5 Se at 2.70 to 2.94 Å, 2 Cu at 3.10 Å and 1 Nb at 3.24 Å, where Ag had 4 Se at 2.63 Å and 2 Nb at 3.02 Å (of which 1 Nb is now 4.23 Å away and 1 Se is now 4.41 Å away), and lies 2.2 Å off the site. At a charge of +1, with one unpaired electron and 59% of the atoms' spin on one Nb, it has 5 Se at 2.75 to 3.03 Å, 1 Nb at 3.08 Å and 2 Cu at 3.12 Å, where Ag had 4 Se at 2.63 Å and 2 Nb at 3.02 Å (of which 1 Nb is now 4.18 Å away and 1 Se is now 4.26 Å away), and lies 2.0 Å off the site. At a charge of 0, with two unpaired electrons and 96% of the atoms' spin on two Nb and one Gd, it has 4 Se at 2.75 Å and 2 Nb at 3.17 Å, where Ag had 4 Se at 2.63 Å and 2 Nb at 3.02 Å. At a charge of −1, with one unpaired electron and 87% of the atoms' spin on two Nb, it has 4 Se at 2.76 Å and 2 Nb at 3.12 Å, where Ag had 4 Se at 2.63 Å and 2 Nb at 3.02 Å.", "Each charge's spin was chosen at a k-point that splits degenerate levels, and in PBEsol unless another came close there, so a higher one may be the true one. At a charge of +2 and +1 it has moved so far that it is really an interstitial beside a vacancy. Only the nearest neighbours are listed, so longer bonds may be left out.", "In r²SCAN another spin lay about as low at a charge of 0. The hybrid wasn't run with that spin, so such a charge may be more stable than it seems here.", "The level (0/−1) lies so near the conduction-band bottom that the charge −1 may not be stable."]}, "run_times": {"this_property": ["Our DFT code, r²SCAN single point, 2 runs (8 atoms): 7 s (48 k-points) and 19 s (192 k-points) on 4 vCPUs (AMD EPYC).", "Our DFT code, r²SCAN single point with band energies, 2 runs (8 atoms, 48 k-points): 14 s (bands at 20 k-points) and 38 s (bands at 41 k-points) on 4 vCPUs.", "Our DFT code, HSE06 single point with band energies (8 atoms, 5×5×5 k-mesh, bands at 7 k-points): 2.3 min on 16 vCPUs (Intel Xeon).", "Our DFT code, r²SCAN single point with band energies (8 atoms, 5×5×5 k-mesh, bands at 4 k-points): 8 s on 4 vCPUs (AMD EPYC).", "Our DFT code, r²SCAN DFPT Γ-point phonons, permittivity and Born charges with their ground state (8 atoms, 5×5×5 k-mesh, further k-points of its own for the field's response): 36 s on 16 vCPUs (Intel Xeon).", "pydefect, finite-size charge corrections, 24 runs: 2 to 3 s each on 4 vCPUs (AMD EPYC), summing to 53 s.", "Its runs, timed or not, include those on the perfect crystal, and the semilocal search for the defect's structures."]}}